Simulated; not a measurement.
{"formula": "Zr2TiNi4As4", "space_group": "Pm", "property": "band gap", "method": {"name": "HSE06, without phonons or spin–orbit coupling", "program": "dft", "known_error": "In our tests HSE06 closed several narrow gaps, of up to 0.3 eV, and an optical one of 0.75 eV. A zero can also be false where the real crystal has a lower symmetry."}, "structure": {"cell": {"a": 6.308, "b": 3.769, "c": 7.176, "beta": 90.12}, "sites": [["Zr", "1a", 0, 0, 0], ["Zr", "1b", 0.0592, 0.5, 0.6194], ["Ti", "1a", 0.5086, 0, 0.1287], ["Ni", "1a", 0.3881, 0, 0.7494], ["Ni", "1a", 0.9063, 0, 0.3699], ["Ni", "1b", 0.1644, 0.5, 0.2515], ["Ni", "1b", 0.6782, 0.5, 0.871], ["As", "1a", 0.3012, 0, 0.4252], ["As", "1a", 0.7534, 0, 0.6785], ["As", "1b", 0.3061, 0.5, 0.9388], ["As", "1b", 0.7732, 0.5, 0.2088]], "relaxed_in": "r²SCAN", "starting_structure": "a calculated one from the Open Quantum Materials Database"}, "values": {"band_gap_eV": 0.0}, "ground_state": {"method": "r²SCAN", "program": "dft", "energy_above_hull_meV_per_atom": 28, "band_gap_eV": 0.0, "magnetic_order": "none"}, "notes_on_the_results": {"notes": ["The valence and conduction bands overlap, by at least 0.42 eV."]}, "run_times": {"this_property": ["HSE06 single point with band energies (11 atoms, 105 k-points, bands at 18 k-points): 8.7 min on 16 vCPUs (AMD EPYC)."]}}